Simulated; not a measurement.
{"property": "capture of carriers at a defect's level", "host": "monoclinic HfO₂", "formula": "HfO2", "space_group": "P2_1/c", "defect": "S on a site of O", "symbol": "S_O", "level": "(+3/+2)", "lies_on": "site 2 of O's 2 kinds (3 Hf at a mean 2.08 Å in the crystal)", "series": ["Capture at the levels of S_O in monoclinic HfO₂", "Capture at the (+3/+2) level of S_O in monoclinic HfO₂, alone and with a neighbouring defect", "Capture at the (+3/+2) level of defects on a site of O in monoclinic HfO₂", "Capture at the (+3/+2) level of S on an anion's site, in several hosts"], "method": "Every value is calculated by DFT, and not measured, in our plane-wave PAW DFT code. Each is under its method's name: the screened hybrid HSE06; DD-r²SCAN, which is r²SCAN with a share of 1/ε∞ = 0.22 of unscreened exact exchange; the middle-range hybrid HISS; or plain r²SCAN, whose gap is too narrow. The cell has 144 sites, on r²SCAN's lattice, with one mean-value k-point and smooth cutoffs centred on 510 eV (HSE06 and HISS) and 540 eV (DD-r²SCAN and r²SCAN). Each charge's start came from a search of many sites, shapes and spins in r²SCAN and HSE06, on an earlier build. HSE06 relaxed those starts. To find two states that a downhill path joins, one charge's structure is then given the other charge and relaxed. Each method relaxed both states at those spins, and followed each along the line through the minima, with closed shells kept unpolarised. Lower electronic states were searched for at both minima's structures, and not at the other points. The points take a looser SCF tolerance than the default, which moved a test's energy by under 0.2 meV. Where the carrier leaves its orbital on the defect, the difference of the two curves is extended as a straight line. Levels have Kumagai and Oba's correction (Phys. Rev. B 89, 195205), and count from that method's own band edges. The ions beyond the cell are added, as a second vibration that a point charge displaces, to the relaxation energies, Huang–Rhys factors, light, barriers and cross-sections. Cross-sections follow Alkauskas, Yan and Van de Walle (Phys. Rev. B 90, 075202), on each method's anharmonic curves. All take HSE06's electron–phonon coupling with the bands within 26 meV of the edge, uncorrected for the cell's charge, and a point charge's Sommerfeld factor at HSE06's harmonic mean mass. That analysis is by our own code. There is no spin–orbit coupling, dispersion term, vibrational entropy or narrowing of the gap by vibrations.", "lab_check": {"result": "This kind missed most of the marks that were set before it was compared with measurements. Only its levels passed. The figures are HSE06's, mostly for Si, Ge and GaN, and no gate oxide or silicon nitride was checked.", "levels": "Passed in HSE06 and DD-r²SCAN, and missed in the other two. 55 of 57 were found, and missed by 0.13 eV on average (10% of the gap), and by up to 0.67. DD-r²SCAN's missed by 0.13, HISS's by 0.18 and r²SCAN's by 0.28. Differences within a host missed by 0.14 eV, which is 90% of their mean size, though those over 0.2 eV had the right sign in 93% of pairs. The only three in oxides (Ga₂O₃ and ZnO) were all about 0.4 eV too shallow (34 to 71% of their depth). HSE06's gaps of GaN and AlN are 8% too narrow, and the other hybrids' 5 to 16% too wide. Oxides' gaps may be further off.", "relaxation_energies": "Missed. 20 were too large by 0.17 eV on average (53% of the measured mean), as an offset and not a factor, and the other hybrids' were larger still. In GaN about 0.07 eV of that comes from how the measured ones are defined. Changes within a host were good to 28%, and those over 0.1 eV had the right sign in 96% of pairs. Ten phonon energies were 37% too low, largely as they leave out the ions beyond the cell.", "light": "Missed. All 16 energies were too low, by 0.45 eV on average (17%; DD-r²SCAN's missed by 12% and HISS's by 11%) and by up to 1.3 in ZnO, though changes over 0.2 eV within a host all had the right sign. Ten widths in GaN were within 11% on average, but their order was unreliable.", "cross_sections": "Missed badly. 30 of 44 got a value. The 16 that release under three times their relaxation energy were off by a median factor of 10, and by up to 10⁵. The other 14 were off by a median factor of about 6,000, and by up to 10¹⁰ or more, nearly all too low, as were all 7 at attractive centres.", "barriers": "Missed. The cross-sections' own had a value for only 11, which missed by 0.02 eV on average, or as much as their size. Of the 16 classical barriers on the curves, 8 were under 0.1 eV, and the rest were 0.12 to 2.3 eV. So a high barrier or a small cross-section here doesn't show that the real capture is slow."}, "known_error": "A random sample, of 69 levels of 25 defects, was repeated in HSE06 in a cell about twice as large, at one k-point. In gaps over 2 eV the levels moved by 0.3% of the gap on average, the relaxation energies by 1.5% of their mean and the barriers by 5% of theirs. In narrower gaps those were 1.3%, 7% and 27%, the last mostly in a few cases. Cross-sections typically moved under twofold, but at worst by over 10⁵ (in Ge). By the later, fuller set of those repeats, about one in nine distances between the minima, and one in seven Huang–Rhys factors, moved by 10% or more. Searching 26 crossings in all coordinates changed their barriers by about 20% of their mean, and lowered 5 by over 0.1 eV. In a small cell, VASP's HSE06 repeated 172 sums of the two relaxation energies to 0.3% of their mean in the wider gaps, and to 0.5% in the narrower. In one more it ended in another electronic state, and was 55% higher. A barrier that rests on an extended curve is rough. Searching 61 defects again, with three times the random moves, found a lower state at 7 of their 183 stable charges (4%).", "definitions": "Q is the mass-weighted distance along the straight line from the higher charge's minimum (x = 0) to the lower's (x = 1). A charge's relaxation energy is its energy at the other's structure above its own minimum. Its phonon energy is from the cell's curvature along Q about that minimum, and its Huang–Rhys factor counts the phonons in its relaxation. A barrier on the curves is the least classical energy at which the two states meet, with the carrier at its band's edge. Tunnelling or a crossing off the line can make a real activation energy far lower, and a repulsive centre's field adds to it. Marcus's is (released − λ)²/4λ, for the mean relaxation energy λ, where the two are within twofold. A capture is inverted if it releases more than the final charge's relaxation energy. Light's energies are vertical ones, between the level and that band's edge. They're given where they lie in the gap and both charges keep the carrier on the defect, and don't show that it glows. A width is at half height, for a Gaussian. It takes one vibration along the line for all those in the cell, and so is narrower than they would give wherever soft and stiff ones both take part. A cross-section is for direct capture by many phonons alone, into one final structure, and is the coefficient over √(3kT/m), with the density-of-states mass. It leaves out capture through excited or hydrogen-like states, other vibrations, Auger capture and light, so a real one can be far larger. The carrier is taken to be in its band, though many oxides trap holes by themselves. A host's atom between the sites, with an empty site beside it, has sometimes just swung aside by about 1 Å, with its bonds whole. A small v is a vacancy.", "notes_with_values_in_HSE06_unless_they_name_another_method": ["In this host HSE06 traps a hole with no defect, about 0.11 eV from its band's edge. So a defect binds one only by as much as its level is deeper than that.", "Some of these results are doubtful; see the notes after them."], "band_gap_eV": {"HSE06": 5.72, "DD-r²SCAN": 6.58, "HISS": 6.58, "r²SCAN": 4.59}, "level_above_valence_band_eV": {"HSE06": 0.89, "DD-r²SCAN": 1.3, "HISS": 1.31, "r²SCAN": 0.25}, "distance_between_the_minima_u½Å": {"HSE06": 4.88, "DD-r²SCAN": 4.96, "HISS": 5.08, "r²SCAN": 5.43}, "longest_move_of_an_atom_Å": {"HSE06": 0.44, "DD-r²SCAN": 0.45, "HISS": 0.46, "r²SCAN": 0.45}, "part_of_each_relaxation_energy_from_ions_beyond_the_cell_eV": 0.28, "states": [{"charge": 3, "net_spin_μB": 1, "structure_in_HSE06": "One S lies between the sites, with 2 O at 1.73 to 1.90 Å and 3 Hf at 2.49 to 2.81 Å. A 3-fold site of O is empty, 1.52 Å from the S.", "relaxation_is_a_rough_one_from_an_extended_curve_in": "r²SCAN", "relaxation_energy_eV": {"HSE06": 1.16, "DD-r²SCAN": 1.22, "HISS": 1.32, "r²SCAN": 0.95}, "phonon_energy_meV": {"HSE06": 36, "DD-r²SCAN": 36, "HISS": 40, "r²SCAN": 37}, "Huang_Rhys_factor": {"HSE06": 28.0, "DD-r²SCAN": 29.0, "HISS": 29.0, "r²SCAN": 21.0}}, {"charge": 2, "net_spin_μB": 0, "structure_in_HSE06": "One S lies between the sites, with 1 O at 1.69 Å and 3 Hf at 2.49 to 2.60 Å. A 3-fold site of O is empty, 1.34 Å from the S.", "relaxation_energy_eV": {"HSE06": 1.49, "DD-r²SCAN": 1.62, "HISS": 1.72, "r²SCAN": 1.21}, "phonon_energy_meV": {"HSE06": 28, "DD-r²SCAN": 29, "HISS": 30, "r²SCAN": 28}, "Huang_Rhys_factor": {"HSE06": 47.0, "DD-r²SCAN": 50.0, "HISS": 52.0, "r²SCAN": 37.0}}], "electron_capture": {"reaction": "S_O(+3) + e⁻ → S_O(+2)", "centre": "attractive", "energy_released_eV": {"HSE06": 4.83, "DD-r²SCAN": 5.28, "HISS": 5.27, "r²SCAN": 4.34}, "barrier_on_the_curves_eV": {"HSE06": "over 2.5", "DD-r²SCAN": "over 2.5", "HISS": "over 2.5", "r²SCAN": "over 2.5"}, "Marcus's_barrier_eV": {"HSE06": 2.32, "DD-r²SCAN": "over 2.5", "HISS": 2.31, "r²SCAN": 2.46}, "emitted_light_eV": {"HSE06": 3.33, "DD-r²SCAN": 3.66, "HISS": 3.55, "r²SCAN": 3.13}, "its_width_at_0_K_eV": {"HSE06": 0.43, "DD-r²SCAN": 0.44, "HISS": 0.44, "r²SCAN": 0.4}, "absorbed_light_that_frees_the_carrier_eV": {"DD-r²SCAN": 6.5}, "doubts_on_the_cross_section": "In HSE06 the capture releases over three times its relaxation energy, where one vibration gives far too little, and other routes usually take over. An attractive centre often captures much faster through its hydrogen-like states.", "direct_multiphonon_cross_section_at_300_K_cm²": {"HSE06": "under 1e-24", "DD-r²SCAN": "under 1e-24", "HISS": "under 1e-24", "r²SCAN": "under 1e-24"}, "in_HSE06": {"coupling_eV_per_u½Å": 0.017, "coupling_taken_at": "S_O(+2)", "Sommerfeld_factor_at_300_K": 31.0}}, "hole_capture": {"reaction": "S_O(+2) + h⁺ → S_O(+3)", "centre": "repulsive", "energy_released_eV": {"HSE06": 0.89, "DD-r²SCAN": 1.3, "HISS": 1.31, "r²SCAN": 0.25}, "barrier_rests_on_an_extended_curve_in": "DD-r²SCAN", "barrier_on_the_curves_eV": {"HSE06": 0.03, "DD-r²SCAN": 0.0, "HISS": 0.0}, "Marcus's_barrier_eV": {"HSE06": 0.04, "DD-r²SCAN": 0.0, "HISS": 0.01, "r²SCAN": 0.16}, "emitted_light_eV": {"DD-r²SCAN": 0.08}, "absorbed_light_that_frees_the_carrier_eV": {"HSE06": 2.39, "DD-r²SCAN": 2.92, "HISS": 3.03, "r²SCAN": 1.46}, "doubts_on_the_cross_section": "A point charge overstates the repulsion of so heavy or weakly screened a carrier.", "direct_multiphonon_cross_section_at_300_K_cm²": {"HSE06": 7.7e-23, "DD-r²SCAN": 1.6e-22, "HISS": 1.8e-22, "r²SCAN": "under 1e-24"}, "its_range_among_the_hybrids_in_decades": 0.4, "in_HSE06": {"coupling_eV_per_u½Å": 0.0005, "coupling_taken_at": "S_O(+3)", "Sommerfeld_factor_at_300_K": 6.9e-06, "coefficient_at_300_K_cm³_per_s": 5.1e-16, "cross_section_cm²": {"150 K": 2.1e-24, "450 K": 4.1e-22}, "its_activation_energy_near_300_K_eV": 0.12}}, "agreement_between_methods": {"the_level_lies": {"in the gap's lower half": "HSE06, DD-r²SCAN, HISS and r²SCAN"}, "the_lower_barrier_on_the_curves_is": {"the hole's": "HSE06, DD-r²SCAN, HISS and r²SCAN"}, "the_electron's_capture_is": {"inverted": "HSE06, DD-r²SCAN, HISS and r²SCAN"}, "the_hole's_capture_is": {"not inverted": "HSE06, HISS and r²SCAN", "inverted": "DD-r²SCAN"}, "range_of_λ_among_the_hybrids_as_percent_of_its_mean": 14}, "atoms_in_HSE06": {"orbital_that_takes_the_carrier": "By Löwdin's projections at x = 0.5 and one k-point, which can make like atoms differ, it has 39% on S1 (mostly p), 24% on O1 (mostly p), 8% on O2 (mostly p) and 5% on Hf2 (mostly d), and 2% on the half of the atoms that is furthest from the defect.", "bonds_and_near_distances_that_change_most_Å_from_+3_to_+2": ["O1–S1 1.730 → 2.524", "Hf2–S1 2.814 → 2.485", "Hf6–S1 3.310 → 3.607", "Hf5–S1 3.252 → 3.481", "S1–O2 1.901 → 1.688", "O1–Hf6 2.319 → 2.128"], "columns": "atom | place at x = 0, in Å from the defect's middle | move to x = 1, in Å | moments at x = 0 and 1, in μB | Bader charges likewise", "nearest_atoms": ["S1 | -0.06 -0.39 0.65 | -0.08 0.38 -0.04 | 0.43 0.00 | 0.28 -0.09", "O1 | 0.48 -2.00 0.33 | 0.25 -0.34 -0.09 | 0.15 0.00 | -1.22 -1.34", "O2 | -0.25 1.12 1.80 | -0.01 0.05 0.02 | 0.15 0.00 | -1.21 -1.25", "O3 | -1.99 0.87 -1.51 | -0.09 0.04 -0.05 | 0.02 0.00 | -1.42 -1.42", "Hf1 | -0.71 -0.35 -2.66 | -0.02 0.02 0.01 | 0.01 0.00 | 2.75 2.75", "Hf2 | -1.25 2.10 0.09 | -0.03 0.03 -0.05 | 0.04 0.00 | 2.73 2.67", "Hf3 | 2.16 -0.67 -0.44 | -0.10 -0.09 0.09 | 0.01 0.00 | 2.68 2.69", "O4 | 1.06 -1.26 -2.13 | -0.02 0.02 -0.02 | 0.01 0.00 | -1.37 -1.37", "O5 | 0.13 -1.42 2.98 | 0.02 0.02 -0.01 | 0.07 0.00 | -1.32 -1.35", "Hf4 | -1.65 -0.34 2.72 | 0.01 -0.03 -0.01 | 0.02 0.00 | 2.75 2.74", "O6 | 0.62 2.86 0.25 | -0.01 0.05 0.03 | 0.01 0.00 | -1.36 -1.37", "O7 | 0.48 1.22 -3.19 | -0.02 0.02 0.01 | 0.00 0.00 | -1.37 -1.37", "O8 | -2.29 -1.82 1.29 | 0.01 0.01 -0.01 | 0.00 0.00 | -1.40 -1.40", "Hf5 | -1.23 -3.36 0.05 | 0.14 0.05 0.00 | 0.01 0.00 | 2.77 2.78", "Hf6 | 1.37 -2.89 2.28 | -0.02 0.02 -0.06 | 0.01 0.00 | 2.79 2.77"]}, "curves_in_HSE06": {"columns": "x | Q in u½Å | the cell's energy in eV above its own minimum, of S_O(+3) | of S_O(+2). Brackets mark a point that the curve leaves out, as one charge's electrons are changing their state there or before it, and a dash one that wasn't obtained.", "points": ["-0.52 | -2.53 | 2.670 | 4.995", "-0.44 | -2.13 | 1.563 | 3.693", "-0.32 | -1.55 | 0.640 | 2.506", "0.00 | 0.00 | 0.000 | 1.209", "0.25 | 1.22 | 0.115 | 0.795", "0.50 | 2.44 | 0.296 | 0.430", "0.75 | 3.66 | 0.523 | 0.125", "1.00 | 4.88 | 0.871 | 0.000", "1.27 | 6.21 | (1.407) | 0.179", "1.49 | 7.29 | – | 0.615", "1.73 | 8.46 | – | 1.413", "1.98 | 9.65 | – | 2.615"]}, "host_crystal": {"primitive_cell_Å": ["5.1136 0.0000 -0.0068", "0.0000 5.1816 0.0000", "-0.8647 0.0000 5.2237"], "supercell_matrix": [[-1, 2, -1], [1, 2, 1], [2, -1, -1]], "nearest_image_Å": 12.4, "means_over_directions_in_r²SCAN": {"optical_permittivity": 4.55, "static_permittivity": 17.6, "mean_longitudinal_optical_phonon_meV": 83}, "masses_of_one_band_and_valley_in_HSE06": {"electron": {"density_of_states": 1.6, "harmonic_mean": 1.3}, "hole": {"density_of_states": 3.1, "harmonic_mean": 2.7}}}, "notes_on_the_results": {"notes_with_values_in_HSE06_unless_they_name_another_method": ["In S_O(+3), S has left its site.", "S_O(+3) is never the lowest charge (a negative U), by at least 0.58 eV: +4 and +2 are equal at 1.47 eV from the valence band's edge.", "In S_O(+2), S has left its site.", "When the lowest S_O(+3) was given an electron, it relaxed to a state 0.17 eV above the lowest S_O(+2)."]}, "run_times": ["HSE06 relaxation and search for lower electronic states in our DFT code, 4 runs (144 atoms): 28 to 43 s each on one H200.", "HSE06 in our DFT code: both charges' relaxations, the points of both curves, and the searches for lower electronic states (144 atoms): 227 s on one H200.", "HSE06 relaxation of the perfect supercell, and band edges in the primitive cell, in our DFT code (144 atoms): 19 s on one H200.", "HSE06 electron–phonon couplings with the band edges in our DFT code (144 atoms): 142 s on one H200.", "DD-r²SCAN in our DFT code: both charges' relaxations, the points of both curves, and the searches for lower electronic states (144 atoms): 257 s on one H200.", "DD-r²SCAN relaxation of the perfect supercell, and band edges in the primitive cell, in our DFT code (144 atoms): 17 s on one H200.", "HISS in our DFT code: both charges' relaxations, the points of both curves, and the searches for lower electronic states (144 atoms): 323 s on one H200.", "HISS relaxation of the perfect supercell, and band edges in the primitive cell, in our DFT code (144 atoms): 49 s on one H200.", "r²SCAN in our DFT code: both charges' relaxations, the points of both curves, and the searches for lower electronic states (144 atoms): 1,049 s on 32 vCPUs (Intel Xeon).", "r²SCAN relaxation of the perfect supercell, and band edges in the primitive cell, in our DFT code (144 atoms): 20 s on 32 vCPUs (AMD EPYC)."]}